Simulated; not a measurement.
{"formula": "RbBaVF6", "space_group": "P3m1", "property": "orbital make-up of the electronic states", "method": {"name": "r²SCAN+U (U = 1 eV on V), with Löwdin's projections of the states", "program": "our DFT code", "known_error": "In our tests on eleven compounds of Cr to Ni, VASP's U, which acts on other orbitals than our DFT code's, gave the d states 1 to 9 points more of the valence edge, in one made the lowest empty state another band's, and moved the d states' centre up by up to 0.4 eV and the anion's p down by up to 0.6 in the five where those were compared, while another choice of orbitals often changes a share by 10 to 60% of itself."}, "notes": ["Our DFT code projects the states on free atoms' orbitals, made orthogonal by Löwdin's method, and our own script averages over energy, so counts and shares are approximate.", "A shell's centre is the mean energy of the middle 80% of its filled states, over all its element's atoms, and its marks are the means around their 10% and 90% points. Its count includes its share of the bonds, so a formally empty shell has one too.", "What a shell has below the lowest energy that is counted, as in the 2s bands of N, O and F, is left out, so its count can be short.", "Energies are from the valence-band top, and states are counted down to −12 eV, or −17 for Rb 4p and Ba 5p. A shell may have gaps between its marks, so its centre is a mean and needn't be a level. Weight in a distant band can pull a mark far out, and the centre too.", "The U lowers the filled states of the shell that it acts on and raises the empty ones, so these figures depend on its size.", "The shares of the highest filled and the lowest empty state are means over any states that are degenerate with them. Those within 0.3 eV can differ, since a flatter band nearby can outweigh that state.", "The rest of the states lies in shells that aren't named, such as most elements' outer s, or in no orbital, as between the atoms. Most metals' empty p shells aren't projected on, so their neighbours' counts and shares take in part of that weight.", "The empty d shell of Ba is projected on for the shares, and not for the counts.", "The d shell of Ba is wide enough to take in part of the neighbours' states, so its weight in the filled states can be too high.", "These states are calculated without spin–orbit coupling, which would split Ba 5p and Rb 4p.", "The remaining notes are on the crystal's structure and ground state.", "In our tests on five chlorides and bromides, the gap in r²SCAN with a U was up to 1.5 eV too narrow. We have tested no fluoride, whose gap may be several eV too narrow.", "r²SCAN+U can choose the wrong magnetic order, or give one to a crystal that really has none."], "caution": "The crystal's structure or ground state is in some doubt; see the notes after the results.", "structure": {"cell": {"a": 5.797, "c": 4.589}, "sites": [["Rb", "1a", 0, 0, 0], ["Ba", "1b", "1/3", "2/3", 0.4377], ["V", "1c", "2/3", "1/3", 0.7346], ["F", "3d", 0.4987, 0.5013, 0.9496], ["F", "3d", 0.8258, 0.1742, 0.4943]], "relaxed_in": "r²SCAN+U (U = 1 eV on V)", "starting_structure": "a calculated one from the Alexandria database"}, "values": {"filled_shells": {"Rb 4p": {"electrons_per_atom": 6.0, "centre_eV": -9.64, "lower_mark_eV": -9.8, "upper_mark_eV": -8.9}, "Ba 5p": {"electrons_per_atom": 6.0, "centre_eV": -11.93, "lower_mark_eV": -12.0, "upper_mark_eV": -11.2}, "V 3d": {"electrons_per_atom": 2.9, "centre_eV": -2.39, "lower_mark_eV": -5.6, "upper_mark_eV": 0.0}, "F 2p": {"electrons_per_atom": 5.7, "centre_eV": -4.49, "lower_mark_eV": -5.6, "upper_mark_eV": -3.6}}, "shares_within_0.3_eV_of_the_valence_band_top_percent": {"V 3d": 79, "F 2p": 19, "the rest": 1}, "shares_within_0.3_eV_of_the_conduction_band_bottom_percent": {"V 3d": 89, "F 2p": 10, "Ba 5d": 1, "the rest": 1}, "shares_of_the_highest_filled_state_percent": {"V 3d": 78, "F 2p": 21, "the rest": 1}, "shares_of_the_lowest_empty_state_percent": {"V 3d": 88, "F 2p": 10, "the rest": 2}, "other_spins_edge_below_the_valence_band_top_eV": 3.39, "other_spins_edge_above_the_conduction_band_bottom_eV": 1.18, "top_and_bottom_have_opposite_spins": false}, "ground_state": {"method": "r²SCAN+U", "program": "our DFT code", "energy_above_hull_meV_per_atom": 0, "magnetic_order": "ferromagnetic", "kind_of_order_is_decided_in_this_method": false}, "notes_on_the_results": {"notes": ["The highest energy at which Rb 4p holds most of the states is −9.48 eV, and the next band begins 3.35 eV above that. The highest energy at which Ba 5p holds most of the states is −11.78 eV, and the next band begins 1.90 eV above that.", "The remaining notes are on the crystal's structure and ground state.", "The magnetic order is undecided, since the lowest states are too close to rank with confidence.", "The electrons with a U may settle in several states, and this is the lowest that a search found in this cell."]}, "run_times": {"this_property": ["Our DFT code, r²SCAN+U single point with density of states, 2 runs (9 atoms, 150 k-points, 1,452-point k-mesh for the density of states, spin-polarised): 15 to 24 s each on 16 vCPUs (AMD EPYC).", "Of these, the runs added for the analysis of the shells (methods run: r²SCAN+U) used 4.0 vCPU-minutes.", "Of these, the runs added for the analysis of the band edges (methods run: r²SCAN+U) used 6.4 vCPU-minutes.", "A calculation may also rest on runs that weren't added for it."]}}